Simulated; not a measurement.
{"material": "amorphous Si₉₁B₉ oxynitride with 24% N", "nominal_atomic_percent": {"B": 3.28, "N": 15.26, "O": 48.32, "Si": 33.14}, "how_its_cells_were_made": "The learned potential PET-MAD-S 1.6 cooled 6 melts of about 101 atoms (starting temperature 4300 to 4500 K) at 120 K/ps, with its pressure corrected to DFT's, to 45% of their starting temperature, and then to 300 K in a few ps. VASP, in r²SCAN+rVV10 without spin, then relaxed each glass's atoms and volume at 0 K. Springs kept the hot anions from pairing. So fast a quench leaves more disorder than a real glass has, and the composition may really crystallise or unmix.", "caution": "Some of these results are doubtful; see the notes after them.", "cells": 6, "density": {"method": "The volume that VASP's r²SCAN+rVV10 gave after the learned potential's quench.", "known_error": "It was 4% from the measured density (root mean square) in 45 oxide glasses and dense films.", "g_per_cm3": 2.4}, "thermal_conductivity": {"method": "Calculated by the harmonic theory of Allen and Feldman, in r²SCAN+rVV10 without spin, by our plane-wave PAW DFT code. That relaxed each cell's atoms again at its volume, to 0.003 eV/Å, and found its force constants by perturbation theory, at 500 eV and Γ. They were interpolated to 4×4×4 wavevectors, with the long-ranged forces of the Born charges. A mode's diffusivity sums its couplings to the others by the heat flux, and we gave that sum's delta function a Gaussian's standard deviation of 1.5 to 1.7 meV, which is four spacings of the lower half of the modes. The modes have Bose–Einstein statistics, and the structure is frozen at every temperature. Anharmonicity, the long free paths of sound waves, any electrons' heat and a film's interfaces are left out.", "known_error": "It usually reads low, and it failed its check on films. For about 55 bulk oxide glasses at room temperature, it gave a median 0.8 of the measured value, and 0.65 to 1.1 for eight in ten. About a quarter of those were measured as diffusivities, which we multiplied by our own heat capacities. For 19 oxide and nitride films the median was 0.8 too, but that range was 0.5 to 1.6, and it predicted the changes between one laboratory's films no better than assuming none. In–Zn and In–Ga–Zn oxides read 0.45 to 0.75, and no oxide of Hf or Zr could be checked. Other temperatures are nearly unchecked, and the cold values can be much lower still, as Si₃N₄'s was at 100 K.", "numerical_tests": "In tests on three to fourteen oxide cells each, other k-points, a higher cutoff or HSE06 moved the value at 300 K by under 2%. Twice the atoms moved Al₂O₃'s by 2%, and SiO₂'s by −1 ± 8%. VASP's force constants, with our own sum, agreed within 3% in two cells.", "at_300_k_w_per_m_k": 0.923, "its_standard_error_over_the_cells": 0.02, "by_cell_at_300_k_w_per_m_k": {"1": 0.988, "2": 0.988, "3": 0.869, "4": 0.926, "5": 0.839, "6": 0.927}, "thermal_diffusivity_at_300_k_mm2_per_s": 0.525, "by_temperature_w_per_m_k": {"100 K": 0.413, "150 K": 0.604, "200 K": 0.743, "250 K": 0.845, "300 K": 0.923, "400 K": 1.03, "500 K": 1.1, "600 K": 1.14}}, "minimum_thermal_conductivity": {"method": "Cahill and Pohl's formula, for comparison, with the speeds of sound from Voigt's averages of VASP's r²SCAN+rVV10 elastic constants. For those a learned potential proposed how the ions follow a strain.", "known_error": "For about 75 oxides and nitrides, the value at 300 K was a median 1.0 times the measured one, and 0.7 to 1.6 for eight in ten. Such cells' Young's moduli average about a fifth under the measured ones, so the speeds are probably a tenth low.", "longitudinal_and_transverse_speeds_km_per_s": [6.66, 3.89], "at_300_k_w_per_m_k": 1.2, "at_high_temperature_w_per_m_k": 1.4}, "thermodynamics": {"method": "Our harmonic sums over the same r²SCAN+rVV10 modes of our DFT code, at constant volume.", "known_error": "They weren't checked against measurements. They leave out anharmonicity, expansion, the glass transition and the configurational entropy.", "heat_capacity_j_per_g_k": {"100 K": 0.234, "150 K": 0.386, "200 K": 0.519, "250 K": 0.634, "300 K": 0.731, "400 K": 0.881, "500 K": 0.984, "600 K": 1.05}, "vibrational_entropy_at_300_k_j_per_k_and_mole_of_atoms": 12.6, "zero_point_energy_mev_per_atom": 109.0}, "vibrations": {"method": "Our sums over the same harmonic r²SCAN+rVV10 modes and Allen–Feldman diffusivities of our DFT code, with the cells pooled. A participation ratio is 1 where all atoms share a mode's energy equally.", "known_error": "They weren't checked against measurements. In four cells of various glasses, VASP's wavenumbers agreed within about 5 cm⁻¹ (root mean square). So small a cell describes the lowest band poorly, and overstates a localised mode's participation ratio.", "columns": ["per cent of the modes", "their mean diffusivity in mm²/s", "per cent of the conductivity at 300 K", "their mean participation ratio at Γ", "per cent of the infrared intensity at Γ, by the Born charges of every cell"], "by_wavenumber_per_cm": {"0 to 100": [4.1, 0.999, 13.3, 0.41, 0.0], "100 to 200": [10.4, 0.762, 25.3, 0.48, 0.3], "200 to 300": [11.4, 0.648, 21.7, 0.48, 0.9], "300 to 400": [13.0, 0.503, 17.4, 0.49, 3.5], "400 to 500": [11.6, 0.362, 9.7, 0.45, 7.5], "500 to 600": [6.3, 0.29, 3.5, 0.38, 4.2], "600 to 700": [6.0, 0.325, 3.0, 0.31, 2.9], "700 to 800": [7.6, 0.281, 2.7, 0.3, 7.1], "800 to 900": [7.1, 0.179, 1.3, 0.24, 12.3], "900 to 1000": [5.9, 0.142, 0.6, 0.16, 15.6], "1000 to 1100": [6.9, 0.196, 0.7, 0.19, 23.9], "1100 to 1200": [5.8, 0.257, 0.6, 0.18, 10.9], "1200 to 1300": [2.5, 0.191, 0.1, 0.09, 4.2], "1300 to 1400": [0.8, 0.081, 0.0, 0.04, 2.4], "1400 to 1500": [0.5, 0.051, 0.0, 0.02, 1.8], "1500 to 1600": [0.1, 0.085, 0.0, 0.02, 0.3], "1800 to 1900": [0.1, 0.052, 0.0, 0.02, 0.5], "1900 to 2000": [0.2, 0.031, 0.0, 0.02, 0.9], "2000 to 2100": [0.1, 0.185, 0.0, 0.03, 0.8]}}, "dielectric_response": {"method": "Perturbation theory in r²SCAN+rVV10 by our DFT code, on a shifted 2×2×2 mesh, with the ions' part from the harmonic modes at Γ. One soft mode can dominate that part in a cell, so these are medians over every cell.", "known_error": "These weren't themselves checked against measurements. In 356 oxide cells both constants were a median 2% above those of a method in VASP, whose static constant erred by about 25% against measured oxides. That one was 1.6 to 1.8 times too high for five of nine films with much La or Zr, and only 0.4 to 0.6 of the four highest measured constants, those of Nb₂O₅, SrTa₂O₆, LaLuO₃ and a bismuth borate.", "electronic_dielectric_constant": 2.52, "static_dielectric_constant": 4.71, "mean_born_charges_e": {"B": 2.01, "N": -1.99, "O": -1.69, "Si": 3.19}}, "notes_on_the_results": {"caution": ["In these cells, as last relaxed in r²SCAN+rVV10 by our DFT code, boron has only two neighbours within 2 Å at 5 of 20 sites. The learned potential's fast quench often leaves such atoms, which a real glass needn't have. In r²SCAN+rVV10, cells with them typically have a harmonic mode at 1,800 to 2,100 cm⁻¹, which cells without them lack."]}, "run_times": ["r²SCAN+rVV10 relaxation, perturbation theory with a field and Allen–Feldman sums in our DFT code, 6 runs (99 to 104 atoms): 361 to 462 s each on 16 vCPUs (AMD EPYC)."]}